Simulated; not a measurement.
{"formula": "BaLaCuSi3", "space_group": "Fmmm", "property": "electric field gradients and quadrupole couplings", "method": {"name": "r²SCAN", "program": "dft", "known_error": "In our tests on 74 crystals, 83 quadrupole couplings of various elements lay typically 10% from the measured ones, and within 25% four times in five, though small ones can be far off."}, "notes": ["The gradients are for atoms at rest. Vzz is the tensor's principal value of largest size. A coupling is the size of eQVzz/h, for the isotope's tabulated quadrupole moment Q (Stone, IAEA, INDC(NDS)-0833, 2021). A site's number counts its element's sites in the structure's order."], "caution": "Some of these results are doubtful; see the notes after them.", "structure": {"cell": {"a": 8.297, "b": 9.47, "c": 14.236}, "sites": [["Ba", "8h", 0, 0.2467, 0], ["La", "8f", 0.25, 0.25, 0.25], ["Cu", "8i", 0, 0, 0.3328], ["Si", "8i", 0, 0, 0.1721], ["Si", "16n", 0.2476, 0, 0.4124]], "relaxed_in": "r²SCAN", "starting_structure": "a calculated one from the Open Quantum Materials Database"}, "values": {"sites": {"Ba": {"Vzz_1e21_V_per_m2": -2.66, "asymmetry": 0.08, "isotope": "137Ba", "quadrupole_coupling_size_MHz": 15.2, "highest_NQR_line_MHz": 7.6}, "La": {"Vzz_1e21_V_per_m2": 1.94, "asymmetry": 0.7, "isotope": "139La", "quadrupole_coupling_size_MHz": 9.68, "highest_NQR_line_MHz": 1.97}, "Cu": {"Vzz_1e21_V_per_m2": 3.64, "asymmetry": 0.1, "Vzz_axis": "along b", "isotope": "63Cu", "quadrupole_coupling_size_MHz": 19.4, "highest_NQR_line_MHz": 9.71}, "Si1": {"Vzz_1e21_V_per_m2": 2.28, "asymmetry": 0.22}, "Si2": {"Vzz_1e21_V_per_m2": 3.07, "asymmetry": 0.49}}}, "ground_state": {"method": "r²SCAN", "program": "dft", "energy_above_hull_meV_per_atom": 54, "magnetic_order": "none"}, "notes_on_the_results": {"notes": ["By Löwdin's projections, Cu's d orbitals hold 9.70 electrons, and dxy + dx²−y² − (dxz + dyz)/2 − dz² is −0.06, with z along the axis of Vzz. These counts move charge from anions to cations, so they compare only between sites with like neighbours, and to about 0.03 electron. A positive imbalance makes Vzz more positive, but uneven p orbitals, which aren't counted, often outweigh it.", "At Ba, La, Si1 and Si2, a coarser mesh of k-points may change the gradient by up to a quarter, or by 0.04 × 10²¹ V/m² where it is small."]}, "run_times": {"this_property": ["r²SCAN single point with electric field gradients, 2 runs (12 atoms): 14 s (360 k-points) and 20 s (720 k-points) on 16 vCPUs (Intel Xeon).", "r²SCAN single point (12 atoms, 360 k-points): 16 s on 16 vCPUs (Intel Xeon).", "Together these used 13 vCPU-minutes."]}}